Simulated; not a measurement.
{"subject": "A step of wet etching: the Si–N bond of Si(CH₃)₂(NH₂)–NHSiH₃, attacked in water by water, helped by H₃PO₄, with 3 further water molecules", "context": "The cluster is a free molecule that stands for one site of SiCN, with no lattice to hold it. The etchant is met in hot phosphoric acid. Clusters and etchants are crossed systematically, so this needn't be a workable etch, and one step's rate isn't a film's etch rate.", "cluster_smiles": "C[Si:1](C)(N)[NH:2][SiH3]", "etchant_smiles": "[OH2:3].OP(O)(O)=O", "numbered_atoms": "1 is the centre, 2 leaves it, and 3 or an atom like it attacks. Protons on N, O, S and halogens are free to move, so the names are of the starting forms.", "total_charge": 0, "method": {"search": "A learned potential (OrbMol-v2), with a correction for the solvent that we fitted to DFT, searched at random for the complexes, intermediates and saddles, with protons passing directly or by way of the other molecules. It kept only paths on which the named etchant breaks the named bond, though a water may bind the centre too, and which leave the cluster's other bonds whole. So an attack by another of the molecules, on another bond or on a capping group may be faster. Most of that search ran on a quicker network that we taught to copy the potential, which then refined the lowest. All structures are closed shells, so no path by way of radicals, or of the solid's own electrons and holes, was searched.", "structures_and_vibrations": "B3LYP-D4 in PySCF, in a C-PCM continuum of water with SMD's radii (but at least 2 Å for metals), then converged the lowest candidates, followed each saddle downhill to both its ends by relaxations in short steps, and gave the vibrations, by differences of its forces. Its basis is def2-SVP on H to F, and def2-TZVP on heavier atoms without the main groups' f functions, with diffuse functions on N, chalcogens and halogens. Every structure, vibration and energy here is from DFT or beyond. ", "energies": "Final energies are single points by PySCF, in the def2-TZVPD basis with density fitting, in SMD's continuum of water at 25 °C, with SMD18's radii for Br and I and at least 2 Å for each metal. Elements past Kr have def2's scalar-relativistic core potentials, and there is no other relativity, no spin–orbit coupling and no counterpoise correction. The second continuum is C-PCM, with 1.2 times the van der Waals radii (1.32 Å for H, and at least 2.4 Å for metals) and no surface tensions. The values in a vacuum are on the same structures. There most ions with two or more negative charges don't bind their last electrons, which only the basis holds in. CCSD(T) is a composite estimate of its basis limit in a vacuum, with ωB97M-V's solvation energy added: Hartree–Fock in quadruple zeta, MP2's correlation extrapolated from triple and quadruple zeta (both by PySCF), and Psi4's DLPNO-CCSD(T) less its local MP2 in triple zeta, with its normal cut-offs, but for a tight one on pairs and looser ones on triples. The bases are jun-cc-pV(n+d)Z for H, B to F and Al to Cl, cc-pwCVnZ for the d block, and aug-cc-pwCVnZ less its highest diffuse shell for the heavier p block, with core potentials from Cu on. The d block's outer cores and the heavier p block's d shells are correlated, and other cores are frozen. On 14 small reactions of ours, the local approximation was 0.014 eV (0.6% of their mean size) from canonical CCSD(T) on average, and at most 0.04 eV (3%), and bound every complex a little too weakly.", "charges_and_bond_orders": "Charges, Wiberg's bond orders (both in intrinsic atomic orbitals) and frontier levels are ωB97M-V's in SMD. Atoms are numbered by their lines in that point's own structure, and angles are in degrees.", "free_energies": "A free energy adds to each method's energy the zero-point and thermal terms of a rigid rotor and harmonic oscillator, with Grimme's free-rotor entropy for soft modes, at 1 mol/L. Each state is the lowest arrangement that was found for it, with no symmetry number or entropy of conformers, so values are for one bond. Changes of conformer and of hydrogen bonds, the moves of protons away from an intermediate's centre or within the reactants' and products' complexes, and a metal's uptake of water are all taken to be fast.", "barriers_and_rates": "The barrier is the largest rise in free energy along the path, from the separate reactants, their complex, or any intermediate that is reached before that rise's top. B3LYP-D4, with estimated thermal terms, judges which minima off the path are so reached. But where such a minimum seemed deep enough to raise the barrier, and its way in lay within about 30 kJ/mol of that top, ωB97M-V at 25 °C settles it for all methods. Every method's barrier is along the path that is lowest by ωB97M-V, which needn't be its own lowest. Rates are Eyring's, with no tunnelling or recrossing. The continuum is that of pure water at 25 °C at every temperature, which is a rough stand-in for a hot or concentrated bath, and its own entropy is counted in the energy. Bringing molecules together costs a gas's entropy here, so a barrier from the separate reactants probably grows too fast with temperature, by roughly 15 kJ/mol in 100 K, and these rates give no reliable activation energy."}, "known_errors": "These calculations missed their check against measurements, in every method. On 31 measured rates of molecules in water, ωB97M-V's barriers are 13 kJ/mol (17%) off on average, which is over a hundredfold in rate. It orders 49 of 53 clearly different pairs of molecules' rates rightly, but its differences are about as far off as the measured ones are large. Against 19 etch rates of Si, Ge and their compounds, each taken as one site's barrier, it's 27 kJ/mol (30%) off, and orders only 16 of 21 clear pairs rightly, so it doesn't predict selectivities. Its 22 activation energies are 30 kJ/mol (51%) too low on average. No molecule tested an oxidation, fluoride's attack on Si, or any bond of Si or Ge but Si–O, and nothing tested HfO₂, ZrO₂, a low-k film or any III–V compound but AlN. For Si–N bonds, ωB97M-V's barriers are 38 kJ/mol (40%) too low on average against six etch rates of silicon nitride, and they wrongly make it faster than silica in dilute HF. Water's own path also runs in such a bath, so a barrier above water's doesn't mean that this etchant slows the step. In our own tests, three new searches in place of the one, with an earlier and less thorough way of following them up, moved 102 barriers by 4 kJ/mol (6%) on average, 13 of them by over 10, and by at most 26. Converging and vibrating the structures again in a triple-zeta basis on every atom moved 21 smaller cases' barriers by 1.2 kJ/mol (1.4%) on average, and by at most 4. The forces leave out the grid's response. Adding it, on a finer grid, moved 34 structures' free energies by 0.3 kJ/mol on average (0.4% of a typical barrier), and by at most 3.", "separate_reactants": {"about": "The zero of every level is the cluster alone at 1 mol/L, and the etchant together with its waters at 1 mol/L, each in the continuum.", "cluster": {"centre": "Si2", "centre's_charge": 1.62, "centre's_neighbours": [{"atoms": "Si2–N5", "group": "NH(Si), which leaves", "length_ang": 1.748, "bond_order": 0.73, "charge": -1.2, "hydrogen_bonds_accepted": 0}, {"atoms": "Si2–C1", "group": "CH₃", "length_ang": 1.865, "bond_order": 0.81, "charge": -0.91, "angle_from_the_leaving_atom": 110}, {"atoms": "Si2–C3", "group": "CH₃", "length_ang": 1.864, "bond_order": 0.81, "charge": -0.91, "angle_from_the_leaving_atom": 109}, {"atoms": "Si2–N4", "group": "NH₂", "length_ang": 1.728, "bond_order": 0.83, "charge": -1.04, "hydrogen_bonds_accepted": 0, "angle_from_the_leaving_atom": 109}], "highest_filled_eV": -9.219, "lowest_empty_eV": 0.959, "imaginary_modes_counted_as_real_per_cm": ["16i"]}, "etchant_with_its_waters": {"molecules": "H₃PO₄ + 4 H₂O", "highest_filled_eV": -11.133}}, "mechanism": "associative: the centre takes a new group, and the bond breaks afterwards", "lowest_path_found": [{"point": "the reactants' complex", "molecules": "Si₂C₂H₁₃N₂⁺ + H₂PO₄⁻ + 4 H₂O", "free_energy_at_25_C_kJ_per_mol": {"ωB97M-V": -17.4, "PBE0-D3(BJ)": -27.2, "r²SCAN-D4": -23.7, "LC-ωPBE-D3(BJ)": -25.2, "ωB97M-V in C-PCM": -7.5}, "energy_without_thermal_terms_by_ωB97M-V_kJ_per_mol": -86.3, "centre": "Si2", "centre's_charge": 1.61, "centre's_neighbours": [{"atoms": "Si2–N5", "group": "NH(Si), which leaves", "length_ang": 1.706, "bond_order": 0.87, "charge": -1.18, "hydrogen_bonds_accepted": 0}, {"atoms": "Si2–C1", "group": "CH₃", "length_ang": 1.848, "bond_order": 0.86, "charge": -0.9, "angle_from_the_leaving_atom": 113}, {"atoms": "Si2–C3", "group": "CH₃", "length_ang": 1.847, "bond_order": 0.88, "charge": -0.9, "angle_from_the_leaving_atom": 113}, {"atoms": "Si2–N4", "group": "NH₃", "length_ang": 1.863, "bond_order": 0.56, "charge": -0.79, "hydrogen_bonds_accepted": 0, "angle_from_the_leaving_atom": 106}]}, {"point": "saddle 1", "what": "Between the two ends of its descents, Si2–O13 forms.", "unstable_mode_per_cm": "76i", "that_mode_mostly_changes": ["Si2–O13"], "free_energy_at_25_C_kJ_per_mol": {"ωB97M-V": 17.1, "PBE0-D3(BJ)": 16.6, "r²SCAN-D4": 16.9, "LC-ωPBE-D3(BJ)": 15.2, "ωB97M-V in C-PCM": 32.3}, "energy_without_thermal_terms_by_ωB97M-V_kJ_per_mol": -62.4, "centre": "Si2", "centre's_charge": 1.56, "centre's_neighbours": [{"atoms": "Si2–N5", "group": "NH(Si), which leaves", "length_ang": 1.745, "bond_order": 0.79, "charge": -1.15, "hydrogen_bonds_accepted": 1}, {"atoms": "Si2–C1", "group": "CH₃", "length_ang": 1.86, "bond_order": 0.85, "charge": -0.89, "angle_from_the_leaving_atom": 118}, {"atoms": "Si2–C3", "group": "CH₃", "length_ang": 1.862, "bond_order": 0.87, "charge": -0.88, "angle_from_the_leaving_atom": 117}, {"atoms": "Si2–N4", "group": "NH₃", "length_ang": 1.922, "bond_order": 0.51, "charge": -0.76, "hydrogen_bonds_accepted": 0, "angle_from_the_leaving_atom": 96}, {"atoms": "Si2–O13", "group": "OH₂", "length_ang": 2.394, "bond_order": 0.18, "charge": -0.77, "hydrogen_bonds_accepted": 0, "angle_from_the_leaving_atom": 85}]}, {"point": "intermediate 1", "what": "an adduct", "molecules": "Si₂C₂H₁₅N₂O⁺ + H₂PO₄⁻ + 3 H₂O", "free_energy_at_25_C_kJ_per_mol": {"ωB97M-V": 5.5, "PBE0-D3(BJ)": 3.2, "r²SCAN-D4": 1.3, "LC-ωPBE-D3(BJ)": -0.1, "ωB97M-V in C-PCM": 14.8}, "energy_without_thermal_terms_by_ωB97M-V_kJ_per_mol": -77.9, "centre": "Si2", "centre's_charge": 1.56, "centre's_neighbours": [{"atoms": "Si2–N5", "group": "NH(Si), which leaves", "length_ang": 1.77, "bond_order": 0.75, "charge": -1.14, "hydrogen_bonds_accepted": 1}, {"atoms": "Si2–C1", "group": "CH₃", "length_ang": 1.87, "bond_order": 0.84, "charge": -0.89, "angle_from_the_leaving_atom": 121}, {"atoms": "Si2–C3", "group": "CH₃", "length_ang": 1.871, "bond_order": 0.84, "charge": -0.89, "angle_from_the_leaving_atom": 119}, {"atoms": "Si2–N4", "group": "NH₃", "length_ang": 2.027, "bond_order": 0.42, "charge": -0.76, "hydrogen_bonds_accepted": 0, "angle_from_the_leaving_atom": 90}, {"atoms": "Si2–O14", "group": "OH₂", "length_ang": 1.958, "bond_order": 0.37, "charge": -0.71, "hydrogen_bonds_accepted": 0, "angle_from_the_leaving_atom": 85}]}, {"point": "saddle 2", "what": "Between the two ends of its descents, H31 moves from O12 to N5 and H35 moves from O14 to O10.", "unstable_mode_per_cm": "786i", "that_mode_mostly_changes": ["O12–H31", "N5–H31"], "free_energy_at_25_C_kJ_per_mol": {"ωB97M-V": 26.6, "PBE0-D3(BJ)": 16.7, "r²SCAN-D4": 13.5, "LC-ωPBE-D3(BJ)": 14.0, "ωB97M-V in C-PCM": 42.2}, "energy_without_thermal_terms_by_ωB97M-V_kJ_per_mol": -42.3, "centre": "Si2", "centre's_charge": 1.57, "centre's_neighbours": [{"atoms": "Si2–N5", "group": "NH₂(Si), which leaves", "length_ang": 1.827, "bond_order": 0.66, "charge": -1.02, "hydrogen_bonds_accepted": 0}, {"atoms": "Si2–C1", "group": "CH₃", "length_ang": 1.865, "bond_order": 0.86, "charge": -0.89, "angle_from_the_leaving_atom": 120}, {"atoms": "Si2–C3", "group": "CH₃", "length_ang": 1.866, "bond_order": 0.86, "charge": -0.89, "angle_from_the_leaving_atom": 118}, {"atoms": "Si2–N4", "group": "NH₃", "length_ang": 2.043, "bond_order": 0.41, "charge": -0.77, "hydrogen_bonds_accepted": 0, "angle_from_the_leaving_atom": 88}, {"atoms": "Si2–O14", "group": "OH₂", "length_ang": 1.892, "bond_order": 0.42, "charge": -0.74, "hydrogen_bonds_accepted": 0, "angle_from_the_leaving_atom": 85}], "other_changing_bonds": [{"atoms": "N5–H31", "length_ang": 1.233, "bond_order": 0.48}, {"atoms": "O10–H35", "length_ang": 1.447, "bond_order": 0.23}, {"atoms": "O12–H31", "length_ang": 1.278, "bond_order": 0.36}, {"atoms": "O14–H35", "length_ang": 1.049, "bond_order": 0.61}]}, {"point": "intermediate 2", "what": "an adduct", "molecules": "Si₂C₂H₁₅N₂O⁺ + H₂PO₄⁻ + 3 H₂O", "free_energy_at_25_C_kJ_per_mol": {"ωB97M-V": -30.7, "PBE0-D3(BJ)": -31.6, "r²SCAN-D4": -36.1, "LC-ωPBE-D3(BJ)": -35.7, "ωB97M-V in C-PCM": -22.3}, "energy_without_thermal_terms_by_ωB97M-V_kJ_per_mol": -115.3, "centre": "Si2", "centre's_charge": 1.6, "centre's_neighbours": [{"atoms": "Si2–N5", "group": "NH₂(Si), which leaves", "length_ang": 2.084, "bond_order": 0.39, "charge": -0.94, "hydrogen_bonds_accepted": 0}, {"atoms": "Si2–C1", "group": "CH₃", "length_ang": 1.872, "bond_order": 0.82, "charge": -0.9, "angle_from_the_leaving_atom": 90}, {"atoms": "Si2–C3", "group": "CH₃", "length_ang": 1.872, "bond_order": 0.83, "charge": -0.9, "angle_from_the_leaving_atom": 91}, {"atoms": "Si2–N4", "group": "NH₃", "length_ang": 2.014, "bond_order": 0.42, "charge": -0.76, "hydrogen_bonds_accepted": 0, "angle_from_the_leaving_atom": 175}, {"atoms": "Si2–O15", "group": "OH", "length_ang": 1.673, "bond_order": 0.74, "charge": -0.89, "hydrogen_bonds_accepted": 1, "angle_from_the_leaving_atom": 90}]}, {"point": "saddle 3", "what": "Between the two ends of its descents, Si2–N5 breaks.", "unstable_mode_per_cm": "90i", "that_mode_mostly_changes": ["Si2–N5"], "free_energy_at_25_C_kJ_per_mol": {"ωB97M-V": -20.4, "PBE0-D3(BJ)": -19.0, "r²SCAN-D4": -23.0, "LC-ωPBE-D3(BJ)": -20.8, "ωB97M-V in C-PCM": -11.9}, "energy_without_thermal_terms_by_ωB97M-V_kJ_per_mol": -95.1, "centre": "Si2", "centre's_charge": 1.63, "centre's_neighbours": [{"atoms": "Si2–N5", "group": "NH₂(Si), which leaves", "length_ang": 2.567, "bond_order": 0.16, "charge": -0.99, "hydrogen_bonds_accepted": 0}, {"atoms": "Si2–C1", "group": "CH₃", "length_ang": 1.856, "bond_order": 0.86, "charge": -0.9, "angle_from_the_leaving_atom": 86}, {"atoms": "Si2–C3", "group": "CH₃", "length_ang": 1.859, "bond_order": 0.85, "charge": -0.9, "angle_from_the_leaving_atom": 82}, {"atoms": "Si2–N4", "group": "NH₃", "length_ang": 1.911, "bond_order": 0.52, "charge": -0.77, "hydrogen_bonds_accepted": 0, "angle_from_the_leaving_atom": 176}, {"atoms": "Si2–O15", "group": "OH", "length_ang": 1.652, "bond_order": 0.77, "charge": -0.88, "hydrogen_bonds_accepted": 1, "angle_from_the_leaving_atom": 82}]}, {"point": "the products' complex", "molecules": "SiC₂H₁₀NO⁺ + HPO₄²⁻ + SiH₆N⁺ + 3 H₂O", "free_energy_at_25_C_kJ_per_mol": {"ωB97M-V": -36.9, "PBE0-D3(BJ)": -48.7, "r²SCAN-D4": -49.7, "LC-ωPBE-D3(BJ)": -45.1, "ωB97M-V in C-PCM": -23.8}, "energy_without_thermal_terms_by_ωB97M-V_kJ_per_mol": -108.0, "centre": "Si2", "centre's_charge": 1.68, "centre's_neighbours": [{"atoms": "Si2–N5", "group": "NH₃(Si), which leaves", "length_ang": 3.899, "bond_order": 0, "charge": -0.8, "hydrogen_bonds_accepted": 0}, {"atoms": "Si2–C1", "group": "CH₃", "length_ang": 1.843, "bond_order": 0.86, "charge": -0.91}, {"atoms": "Si2–C3", "group": "CH₃", "length_ang": 1.846, "bond_order": 0.85, "charge": -0.92}, {"atoms": "Si2–N4", "group": "NH₃", "length_ang": 1.844, "bond_order": 0.58, "charge": -0.81, "hydrogen_bonds_accepted": 0}, {"atoms": "Si2–O7", "group": "OH", "length_ang": 1.638, "bond_order": 0.82, "charge": -0.91, "hydrogen_bonds_accepted": 1}]}], "barrier": {"at_25_C_kJ_per_mol": {"ωB97M-V": 43.9, "PBE0-D3(BJ)": 43.9, "r²SCAN-D4": 40.6, "LC-ωPBE-D3(BJ)": 40.4, "ωB97M-V in C-PCM": 49.7}, "range_over_the_methods_kJ_per_mol": 9.3, "that_range_as_percent_of_ωB97M-V's_barrier": 21, "by_ωB97M-V_it_runs": "from the reactants' complex to saddle 2", "its_parts_by_ωB97M-V_kJ_per_mol": {"energy_in_a_vacuum": 157.9, "the_continuum": -114.0, "zero_point_energy": -6.0, "thermal_enthalpy": -3.5, "minus_T_times_entropy": 9.5}, "the_same_rise_by_the_structures'_B3LYP-D4_kJ_per_mol": 50.1}, "rates": [{"celsius": 25, "barrier_by_ωB97M-V_kJ_per_mol": 43.9, "log10_of_the_rate_per_second_with_1_mol_per_L_of_etchant": {"ωB97M-V": 5.1, "PBE0-D3(BJ)": 5.1, "r²SCAN-D4": 5.7, "LC-ωPBE-D3(BJ)": 5.7, "ωB97M-V in C-PCM": 4.1}, "log10_of_the_dilute_rate_constant_from_the_separate_reactants_by_ωB97M-V_L_per_mol_s": 8.1}, {"celsius": 80, "barrier_by_ωB97M-V_kJ_per_mol": 45.5, "log10_of_the_rate_per_second_with_1_mol_per_L_of_etchant": {"ωB97M-V": 6.1, "PBE0-D3(BJ)": 6.2, "r²SCAN-D4": 6.7, "LC-ωPBE-D3(BJ)": 6.7, "ωB97M-V in C-PCM": 4.8}}, {"celsius": 160, "barrier_by_ωB97M-V_kJ_per_mol": 56.3, "log10_of_the_rate_per_second_with_1_mol_per_L_of_etchant": {"ωB97M-V": 6.2, "PBE0-D3(BJ)": 7.2, "r²SCAN-D4": 7.5, "LC-ωPBE-D3(BJ)": 7.7, "ωB97M-V in C-PCM": 4.3}}], "another_path": {"mechanism": "associative: the centre takes a new group, and the bond breaks afterwards", "points": ["the reactants' complex", "saddle 1", "intermediate 1", {"point": "saddle 4", "what": "Between the two ends of its descents, H31 moves from O10 to N5.", "unstable_mode_per_cm": "792i", "that_mode_mostly_changes": ["O10–H31", "N5–H31"], "free_energy_at_25_C_kJ_per_mol": {"ωB97M-V": 23.8, "PBE0-D3(BJ)": 15.6, "r²SCAN-D4": 11.7, "LC-ωPBE-D3(BJ)": 13.5, "ωB97M-V in C-PCM": 40.7}, "energy_without_thermal_terms_by_ωB97M-V_kJ_per_mol": -47.1, "note": "By ωB97M-V, with the thermal terms, it lies under a neighbouring minimum, and so is no barrier from that side.", "centre": "Si2", "centre's_charge": 1.57, "centre's_neighbours": [{"atoms": "Si2–N5", "group": "NH₂(Si), which leaves", "length_ang": 1.825, "bond_order": 0.66, "charge": -1.02, "hydrogen_bonds_accepted": 0}, {"atoms": "Si2–C1", "group": "CH₃", "length_ang": 1.865, "bond_order": 0.86, "charge": -0.89, "angle_from_the_leaving_atom": 117}, {"atoms": "Si2–C3", "group": "CH₃", "length_ang": 1.864, "bond_order": 0.86, "charge": -0.89, "angle_from_the_leaving_atom": 120}, {"atoms": "Si2–N4", "group": "NH₃", "length_ang": 2.029, "bond_order": 0.42, "charge": -0.77, "hydrogen_bonds_accepted": 0, "angle_from_the_leaving_atom": 88}, {"atoms": "Si2–O15", "group": "OH₂", "length_ang": 1.915, "bond_order": 0.4, "charge": -0.72, "hydrogen_bonds_accepted": 0, "angle_from_the_leaving_atom": 84}], "other_changing_bonds": [{"atoms": "N5–H31", "length_ang": 1.235, "bond_order": 0.47}, {"atoms": "O10–H31", "length_ang": 1.275, "bond_order": 0.36}]}, {"point": "intermediate 3", "what": "an adduct", "molecules": "Si₂C₂H₁₆N₂O²⁺ + HPO₄²⁻ + 3 H₂O", "free_energy_at_25_C_kJ_per_mol": {"ωB97M-V": 28.6, "PBE0-D3(BJ)": 21.6, "r²SCAN-D4": 18.5, "LC-ωPBE-D3(BJ)": 18.6, "ωB97M-V in C-PCM": 46.6}, "energy_without_thermal_terms_by_ωB97M-V_kJ_per_mol": -52.0, "centre": "Si2", "centre's_charge": 1.57, "centre's_neighbours": [{"atoms": "Si2–N5", "group": "NH₂(Si), which leaves", "length_ang": 1.857, "bond_order": 0.61, "charge": -0.96, "hydrogen_bonds_accepted": 0}, {"atoms": "Si2–C1", "group": "CH₃", "length_ang": 1.863, "bond_order": 0.87, "charge": -0.88, "angle_from_the_leaving_atom": 117}, {"atoms": "Si2–C3", "group": "CH₃", "length_ang": 1.862, "bond_order": 0.87, "charge": -0.88, "angle_from_the_leaving_atom": 119}, {"atoms": "Si2–N4", "group": "NH₃", "length_ang": 2.032, "bond_order": 0.42, "charge": -0.77, "hydrogen_bonds_accepted": 0, "angle_from_the_leaving_atom": 87}, {"atoms": "Si2–O15", "group": "OH₂", "length_ang": 1.886, "bond_order": 0.43, "charge": -0.73, "hydrogen_bonds_accepted": 0, "angle_from_the_leaving_atom": 84}]}, {"point": "saddle 5", "what": "Between the two ends of its descents, H38 moves from O15 to O8.", "unstable_mode_per_cm": "612i", "that_mode_mostly_changes": ["O8–H38", "O15–H38"], "free_energy_at_25_C_kJ_per_mol": {"ωB97M-V": 19.4, "PBE0-D3(BJ)": 12.5, "r²SCAN-D4": 8.5, "LC-ωPBE-D3(BJ)": 9.8, "ωB97M-V in C-PCM": 33.5}, "energy_without_thermal_terms_by_ωB97M-V_kJ_per_mol": -52.5, "note": "By ωB97M-V, with the thermal terms, it lies under a neighbouring minimum, and so is no barrier from that side.", "centre": "Si2", "centre's_charge": 1.57, "centre's_neighbours": [{"atoms": "Si2–N5", "group": "NH₂(Si), which leaves", "length_ang": 1.867, "bond_order": 0.6, "charge": -0.95, "hydrogen_bonds_accepted": 0}, {"atoms": "Si2–C1", "group": "CH₃", "length_ang": 1.866, "bond_order": 0.86, "charge": -0.89, "angle_from_the_leaving_atom": 117}, {"atoms": "Si2–C3", "group": "CH₃", "length_ang": 1.865, "bond_order": 0.87, "charge": -0.88, "angle_from_the_leaving_atom": 119}, {"atoms": "Si2–N4", "group": "NH₃", "length_ang": 2.071, "bond_order": 0.4, "charge": -0.77, "hydrogen_bonds_accepted": 0, "angle_from_the_leaving_atom": 85}, {"atoms": "Si2–O15", "group": "OH₂", "length_ang": 1.827, "bond_order": 0.48, "charge": -0.78, "hydrogen_bonds_accepted": 0, "angle_from_the_leaving_atom": 84}], "other_changing_bonds": [{"atoms": "O8–H38", "length_ang": 1.236, "bond_order": 0.39}, {"atoms": "O15–H38", "length_ang": 1.18, "bond_order": 0.45}], "other_imaginary_modes_counted_as_real_per_cm": ["14i"]}, "intermediate 2", "saddle 3", "the products' complex"], "barrier_at_25_C_kJ_per_mol": {"ωB97M-V": 46.0, "PBE0-D3(BJ)": 48.7, "r²SCAN-D4": 42.1, "LC-ωPBE-D3(BJ)": 43.7, "ωB97M-V in C-PCM": 54.1}}, "net_reaction": {"about": "That bond's reaction with the neutral reagent, between separate molecules in the continuum with no explicit water, each at 1 mol/L but for water, which is pure. Against eight measured equilibria, ωB97M-V's net reactions are 28 kJ/mol (109%) too favourable for the four in which HF replaces a borate's OH, and 6 (47%) off on average for the rest.", "smiles": "C[Si](C)(N)N[SiH3] + O >> C[Si](C)(N)O + N[SiH3]", "free_energy_at_25_C_kJ_per_mol": {"ωB97M-V": -42.0, "PBE0-D3(BJ)": -37.7, "r²SCAN-D4": -43.4, "LC-ωPBE-D3(BJ)": -37.1, "CCSD(T)": -40.1, "ωB97M-V in C-PCM": -45.1}, "energy_without_thermal_terms_by_ωB97M-V_kJ_per_mol": -28.7}, "other_saddles_or_held_points": {"about": "These are the structures' own B3LYP-D4 energies, with no thermal terms, above the reactants' complex. None is on the paths above.", "list": [{"between": ["intermediate 2", "an adduct"], "is_a_saddle": true, "energy_kJ_per_mol": 49.3, "changing_bonds_ang": ["N–H 1.43", "O–H 1.12"]}, {"between": ["the reactants' complex", "an adduct"], "is_a_saddle": true, "energy_kJ_per_mol": 51.6, "changing_bonds_ang": ["Si–O 1.90", "O–H 1.18", "O–H 1.25"]}]}, "starts_in_the_search": 10755, "series": ["Si–NHSiH₃, with NH₂ or CH₃ on the centre, in which what changes is the number of CH₃ groups on the centre", "Si(CH₃)₂(NH₂)–NHSiH₃ with each etchant"], "structures_ang": {"the separate cluster": ["C 0.897 -0.432 -1.919", "Si -0.226 0.006 -0.495", "C -1.504 1.267 -0.995", "N -1.025 -1.435 0.025", "N 0.718 0.642 0.831", "Si 0.964 -0.075 2.375", "H 0.323 -0.764 -2.800", "H 1.501 0.442 -2.215", "H 1.592 -1.239 -1.634", "H -2.058 0.946 -1.892", "H -2.231 1.432 -0.182", "H -1.025 2.236 -1.218", "H -0.502 -2.303 0.130", "H -1.777 -1.390 0.711", "H 1.195 1.532 0.678", "H 1.566 -1.434 2.292", "H 1.887 0.795 3.150", "H -0.295 -0.225 3.157"], "the reactants' complex": ["C 2.927 -0.117 0.312", "Si 1.763 0.409 1.647", "C 2.531 1.223 3.117", "N 1.105 -1.211 2.289", "N 0.408 1.252 1.042", "Si -0.663 2.413 1.743", "O -2.071 1.847 -2.016", "O -1.977 -2.364 -1.697", "P -1.230 -1.505 -0.578", "O -0.272 -2.359 0.206", "O -0.623 -0.271 -1.222", "O -2.414 -1.098 0.396", "O -4.020 0.808 -0.439", "O 1.174 -0.675 -3.184", "O -0.418 -2.810 -3.795", "H 3.429 0.762 -0.123", "H 3.699 -0.795 0.710", "H 2.386 -0.639 -0.492", "H 1.796 1.379 3.923", "H 3.347 0.595 3.510", "H 2.953 2.202 2.839", "H 0.455 -1.086 3.075", "H 1.842 -1.848 2.617", "H 0.059 0.852 0.155", "H -1.147 3.336 0.685", "H -1.859 1.797 2.378", "H 0.064 3.182 2.781", "H -1.671 2.633 -1.615", "H -1.486 1.090 -1.747", "H -1.415 -2.553 -2.511", "H 0.570 -1.711 1.525", "H 2.021 -0.922 -2.783", "H -3.408 1.284 -1.059", "H -4.749 0.486 -0.992", "H 0.575 -0.477 -2.416", "H -3.050 -0.395 0.051", "H -0.860 -2.647 -4.643", "H 0.228 -2.066 -3.688"], "saddle 1": ["C 1.316 0.222 2.869", "Si 0.192 0.497 1.412", "C -1.659 0.389 1.575", "N 0.302 2.417 1.436", "N 0.854 0.297 -0.191", "Si 2.449 0.728 -0.738", "O 1.871 -3.155 -0.214", "O -1.816 -3.528 -2.769", "P -1.354 -2.297 -1.839", "O -2.162 -1.083 -2.495", "O 0.126 -2.042 -1.974", "O -1.867 -2.615 -0.465", "O -0.034 -1.886 1.400", "O -1.049 1.306 -2.043", "O -1.645 3.494 -0.440", "H 1.603 -0.829 2.994", "H 2.232 0.826 2.758", "H 0.810 0.557 3.790", "H -2.079 1.330 1.963", "H -2.112 0.198 0.590", "H -1.955 -0.427 2.248", "H 1.236 2.788 1.229", "H -0.360 2.853 0.760", "H 0.577 -0.596 -0.626", "H 3.481 -0.271 -0.353", "H 2.442 0.840 -2.217", "H 2.816 2.035 -0.140", "H -1.754 -0.182 -2.336", "H 2.729 -2.723 -0.339", "H -1.520 -3.457 -3.692", "H -2.529 3.403 -0.054", "H 1.286 -2.786 -0.924", "H -0.755 -2.163 0.778", "H 0.763 -2.318 1.020", "H -0.593 1.606 -2.845", "H -0.327 1.043 -1.413", "H -1.565 2.746 -1.075", "H 0.051 2.785 2.361"], "intermediate 1": ["C 0.642 2.247 2.037", "Si 0.493 1.407 0.374", "C -1.193 1.202 -0.413", "N 0.724 3.185 -0.570", "N 1.918 0.787 -0.473", "Si 3.213 -0.104 0.303", "O -1.557 -0.847 2.858", "O 0.777 -3.416 -2.620", "P 0.003 -2.171 -1.953", "O 0.057 -2.293 -0.447", "O -1.341 -2.144 -2.611", "O 0.860 -0.904 -2.406", "O -3.618 -1.547 -1.262", "O 0.460 -0.354 1.229", "O -2.311 -2.626 0.960", "H 0.019 3.155 2.066", "H 1.686 2.558 2.207", "H 0.344 1.599 2.874", "H -1.723 0.305 -0.067", "H -1.099 1.142 -1.509", "H -1.817 2.082 -0.186", "H 1.606 3.650 -0.328", "H -0.026 3.838 -0.320", "H 2.304 1.434 -1.163", "H 4.446 0.185 -0.471", "H 2.971 -1.565 0.274", "H 3.423 0.313 1.711", "H -2.175 -0.102 2.902", "H -1.961 -1.487 2.210", "H 1.672 -3.555 -2.267", "H 1.245 -0.332 -1.674", "H 0.705 3.107 -1.593", "H -0.260 -0.469 1.922", "H -3.651 -0.583 -1.170", "H 0.320 -1.116 0.579", "H -2.790 -1.722 -1.780", "H -1.446 -2.616 0.487", "H -2.919 -2.241 0.288"], "saddle 2": ["C 0.845 2.156 1.946", "Si 0.553 1.322 0.304", "C -1.130 1.258 -0.500", "N 0.918 3.093 -0.649", "N 1.960 0.620 -0.625", "Si 3.251 -0.279 0.246", "O -1.466 -0.695 2.848", "O 0.865 -3.448 -2.585", "P 0.107 -2.135 -1.991", "O 0.021 -2.299 -0.477", "O -1.221 -2.127 -2.707", "O 0.998 -0.923 -2.357", "O -3.406 -1.579 -1.265", "O 0.443 -0.398 1.085", "O -3.093 -2.255 1.359", "H 0.243 3.077 2.012", "H 1.904 2.451 2.038", "H 0.598 1.513 2.802", "H -1.755 0.447 -0.104", "H -1.025 1.109 -1.587", "H -1.657 2.214 -0.349", "H 1.844 3.486 -0.445", "H 0.237 3.801 -0.357", "H 2.409 1.318 -1.226", "H 4.491 -0.038 -0.525", "H 2.922 -1.716 0.247", "H 3.396 0.239 1.621", "H -1.913 0.146 3.033", "H -2.119 -1.230 2.321", "H 1.753 -3.573 -2.212", "H 1.481 -0.155 -1.456", "H 0.843 3.030 -1.670", "H -0.254 -0.477 1.813", "H -3.521 -0.619 -1.327", "H 0.257 -1.198 0.432", "H -2.583 -1.772 -1.797", "H -3.203 -1.994 0.407", "H -3.993 -2.370 1.698"], "intermediate 2": ["C 0.441 2.500 -1.803", "Si 1.308 0.894 -1.387", "C 2.349 0.027 -2.680", "N 2.915 1.845 -0.633", "N -0.385 -0.161 -1.991", "Si -0.385 -1.954 -2.009", "O 0.434 1.926 2.187", "O -1.031 -1.060 0.875", "P -2.233 -0.137 1.010", "O -1.998 0.837 2.258", "O -3.521 -0.947 1.460", "O -2.565 0.630 -0.236", "O -3.101 -2.522 3.534", "O -0.463 -2.730 2.892", "O 1.150 0.251 0.149", "H -0.053 2.442 -2.785", "H 1.121 3.365 -1.813", "H -0.343 2.696 -1.052", "H 2.672 -0.958 -2.303", "H 1.787 -0.139 -3.612", "H 3.258 0.596 -2.930", "H 2.666 2.446 0.160", "H 3.381 2.442 -1.323", "H -0.581 0.176 -2.940", "H -1.742 -2.466 -1.731", "H 0.022 -2.342 -3.380", "H 0.600 -2.473 -1.043", "H 0.954 1.736 2.982", "H -2.120 -2.642 3.441", "H 3.620 1.187 -0.286", "H -1.181 0.185 -1.416", "H -3.391 -1.533 2.271", "H -1.089 1.265 2.269", "H -3.225 -2.059 4.377", "H 0.147 -2.284 3.498", "H -0.602 -2.091 2.141", "H 0.826 1.360 1.477", "H 0.357 -0.307 0.376"], "saddle 3": ["C -0.540 -2.980 -1.212", "Si 0.127 -1.286 -0.847", "C 0.453 -0.073 -2.217", "N 1.932 -1.817 -0.516", "N -2.284 -0.461 -1.157", "Si -3.337 -0.878 0.174", "O 1.595 -0.610 2.796", "O 1.819 2.628 0.341", "P 0.785 2.583 1.425", "O 1.391 2.024 2.789", "O 0.467 4.111 1.806", "O -0.504 1.853 1.112", "O 3.482 0.513 0.052", "O -1.943 2.583 -1.076", "O -0.115 -0.717 0.685", "H 0.142 -3.492 -1.911", "H -1.545 -2.979 -1.653", "H -0.569 -3.573 -0.283", "H -0.288 -0.172 -3.022", "H 1.456 -0.219 -2.647", "H 0.397 0.956 -1.829", "H 2.360 -2.291 -1.320", "H 2.013 -2.462 0.279", "H -2.202 0.555 -1.294", "H -3.087 -2.281 0.579", "H -4.781 -0.755 -0.166", "H -3.041 0.039 1.297", "H 1.478 1.021 2.829", "H 1.196 -1.019 3.579", "H -2.543 -0.874 -2.055", "H 2.531 -0.989 -0.298", "H -0.256 4.216 2.447", "H 4.079 0.735 -0.677", "H 2.881 1.298 0.141", "H -1.423 2.368 -0.262", "H -2.755 2.997 -0.749", "H 0.971 -0.802 2.052", "H -0.344 0.250 0.809"], "the products' complex": ["C -1.768 2.887 0.848", "Si -0.224 1.895 1.027", "C 0.933 2.420 2.366", "N -0.755 0.193 1.497", "N -0.726 -0.090 -2.291", "Si -0.955 0.130 -4.073", "O 0.493 1.719 -0.435", "O 1.385 -1.495 1.080", "P 1.981 -1.374 -0.324", "O 2.435 0.049 -0.637", "O 3.298 -2.335 -0.385", "O 1.068 -1.963 -1.399", "O -2.569 -1.052 -0.362", "O -1.108 -3.311 -0.608", "O 2.844 -0.761 3.223", "H -1.527 3.924 0.563", "H -2.325 2.912 1.798", "H -2.420 2.455 0.072", "H 0.424 2.415 3.344", "H 1.800 1.744 2.423", "H 1.300 3.441 2.174", "H -1.097 0.137 2.463", "H 0.051 -0.488 1.407", "H -1.591 -0.364 -1.776", "H -1.947 1.207 -4.249", "H 0.368 0.493 -4.616", "H -1.437 -1.165 -4.591", "H -0.016 -0.843 -2.044", "H -0.374 0.758 -1.800", "H -1.512 -0.181 0.886", "H 1.316 1.114 -0.507", "H 3.982 -2.077 0.255", "H -2.151 -1.953 -0.397", "H -3.526 -1.194 -0.313", "H -0.256 -2.859 -0.864", "H -0.914 -3.759 0.230", "H 2.323 -1.044 2.426", "H 3.201 -1.583 3.589"], "saddle 4": ["C 0.389 1.531 -1.021", "Si 0.808 -0.262 -1.316", "C 2.552 -0.855 -1.608", "N 0.555 0.001 -3.312", "N -0.576 -1.451 -1.355", "Si -0.388 -3.083 -0.623", "O -1.517 3.615 1.685", "O -3.187 1.448 1.435", "P -2.542 0.098 1.251", "O -2.527 -0.344 -0.230", "O -3.425 -1.011 2.056", "O -1.158 -0.056 1.883", "O 2.632 0.645 1.942", "O 0.394 1.858 2.944", "O 0.882 -0.720 0.542", "H -0.673 1.713 -1.252", "H 0.985 2.173 -1.689", "H 0.569 1.843 0.016", "H 3.122 -0.983 -0.677", "H 2.537 -1.824 -2.134", "H 3.088 -0.141 -2.253", "H 0.711 -0.852 -3.860", "H 1.222 0.695 -3.667", "H -0.955 -1.568 -2.300", "H -0.865 -3.039 0.771", "H -1.244 -3.981 -1.430", "H 1.021 -3.519 -0.696", "H -0.762 3.190 2.137", "H -2.147 2.863 1.562", "H -0.377 0.347 -3.566", "H -1.523 -0.913 -0.773", "H -4.365 -0.995 1.813", "H 1.917 1.141 2.417", "H 3.111 0.158 2.629", "H -0.241 1.158 2.630", "H 0.294 1.887 3.908", "H 1.642 -0.293 1.047", "H 0.041 -0.476 1.090"], "intermediate 3": ["C 0.613 1.684 -0.352", "Si 0.956 0.083 -1.241", "C 2.663 -0.594 -1.545", "N 1.037 1.083 -3.008", "N -0.506 -0.827 -1.937", "Si -0.543 -2.645 -1.848", "O 2.281 -0.540 2.260", "O -1.468 -0.742 1.520", "P -2.654 0.035 0.914", "O -2.859 1.387 1.567", "O -3.990 -0.863 1.207", "O -2.586 0.060 -0.607", "O -0.973 2.778 2.856", "O 0.045 0.270 3.538", "O 0.668 -1.022 0.260", "H 0.667 1.575 0.739", "H -0.395 2.049 -0.609", "H 1.333 2.455 -0.668", "H 3.066 -1.141 -0.682", "H 2.650 -1.279 -2.409", "H 3.351 0.230 -1.794", "H 1.805 1.761 -2.992", "H 0.188 1.621 -3.217", "H -0.706 -0.551 -2.905", "H -1.225 -3.029 -0.602", "H -1.319 -3.070 -3.032", "H 0.840 -3.152 -1.916", "H 2.646 -1.304 2.731", "H 1.535 -0.205 2.831", "H 1.209 0.478 -3.820", "H -1.383 -0.464 -1.383", "H -4.220 -0.901 2.149", "H -1.687 2.279 2.368", "H -1.435 3.256 3.561", "H -0.561 -0.144 2.872", "H -0.168 1.226 3.444", "H 1.373 -0.927 0.978", "H -0.245 -0.909 0.775"], "saddle 5": ["C 0.604 1.708 -0.387", "Si 0.949 0.073 -1.218", "C 2.665 -0.585 -1.530", "N 1.058 1.073 -3.028", "N -0.505 -0.823 -1.971", "Si -0.541 -2.641 -1.859", "O 2.271 -0.564 2.274", "O -1.428 -0.729 1.497", "P -2.657 0.033 0.913", "O -2.858 1.368 1.591", "O -3.942 -0.907 1.254", "O -2.609 0.054 -0.602", "O -0.951 2.763 2.867", "O 0.045 0.263 3.595", "O 0.613 -0.985 0.233", "H 0.679 1.633 0.706", "H -0.415 2.048 -0.633", "H 1.304 2.483 -0.739", "H 3.074 -1.122 -0.664", "H 2.655 -1.279 -2.387", "H 3.347 0.241 -1.788", "H 1.831 1.746 -3.005", "H 0.217 1.616 -3.252", "H -0.681 -0.551 -2.944", "H -1.258 -3.013 -0.629", "H -1.284 -3.082 -3.058", "H 0.843 -3.145 -1.886", "H 2.629 -1.337 2.737", "H 1.534 -0.228 2.852", "H 1.237 0.462 -3.833", "H -1.377 -0.465 -1.436", "H -4.165 -0.919 2.200", "H -1.671 2.270 2.384", "H -1.409 3.261 3.561", "H -0.554 -0.157 2.933", "H -0.166 1.218 3.483", "H 1.314 -0.925 0.944", "H -0.399 -0.856 0.824"]}, "run_times": ["search by a learned potential (OrbMol-v2) plus a model of solvation (38 atoms): 1,092 s on 32 vCPUs (AMD EPYC).", "convergence of saddles, with the descents to their ends, by B3LYP-D4 in C-PCM water, in PySCF, 7 runs (38 atoms): 608 to 2,327 s each on 16 vCPUs (AMD EPYC, Intel Xeon).", "relaxation of the lowest candidates by B3LYP-D4 in C-PCM water, in PySCF, 7 runs (38 atoms): 73 to 976 s each on 16 vCPUs (AMD EPYC, Intel Xeon).", "vibrations by B3LYP-D4 in C-PCM water, in PySCF, 10 runs (38 atoms): 1,140 to 1,889 s each on 32 vCPUs (AMD EPYC, Intel Xeon).", "search by a learned potential (OrbMol-v2) plus a model of solvation, 3 runs (14 to 20 atoms): 129 to 636 s each on 16 vCPUs (AMD EPYC, Intel Xeon).", "relaxation of the lowest candidates by B3LYP-D4 in C-PCM water, in PySCF, 4 runs (3 to 18 atoms): 17 to 353 s each on 4 vCPUs (AMD EPYC, Intel Xeon).", "vibrations by B3LYP-D4 in C-PCM water, in PySCF, 2 runs (18 to 20 atoms): 185 to 343 s each on 16 vCPUs (AMD EPYC, Intel Xeon).", "relaxation of the lowest candidates by B3LYP-D4 in C-PCM water, in PySCF (20 atoms): 182 s on 8 vCPUs (AMD EPYC).", "search by a learned potential (OrbMol-v2) plus a model of solvation, 2 runs (3 to 7 atoms): 10 to 22 s each on 4 vCPUs (AMD EPYC).", "vibrations by B3LYP-D4 in C-PCM water, in PySCF, 3 runs (3 to 14 atoms): 7 to 254 s each on 4 vCPUs (AMD EPYC).", "def2-TZVPD single points in PySCF, in four functionals in SMD water, and in ωB97M-V also in C-PCM and a vacuum, 10 runs (38 atoms): 1,200 to 1,652 s each on 8 vCPUs (AMD EPYC).", "def2-TZVPD single points in PySCF, in four functionals in SMD water, and in ωB97M-V also in C-PCM and a vacuum, 5 runs (3 to 20 atoms): 18 to 464 s each on 4 vCPUs (AMD EPYC, Intel Xeon)."]}